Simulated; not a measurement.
{"formula": "Li2(BF4)F", "space_group": "I4_1/amd", "property": "Bader charges", "method": {"name": "r²SCAN, with Bader's analysis of the density", "program": "our DFT code", "known_error": "In our tests on over 100 crystals, our DFT code's and VASP's mean charges of an element differed by 0.01 e in the median, and by about 0.3 e at most, in perchlorates, where our DFT code's match a calculation with all the electrons."}, "notes": ["A Bader charge is not an oxidation state: in a salt it's usually smaller, and in an alloy it also counts how the atoms share the space.", "Our own script averages the atoms' charges, and gives any maximum of the density on a bond between two like atoms of a non-metal or metalloid to those atoms.", "The remaining notes are on the crystal's structure and ground state.", "The gap of a halide in r²SCAN is typically 25 to 35% too narrow, by our tests."], "values": {"mean_charges_e": {"Li": 0.92, "B": 2.53, "F": -0.87}, "mean_basin_volumes_Å3": {"Li": 3.0, "B": 1.0, "F": 14.4}}, "structure": {"origin_choice": 2, "cell": {"a": 5.171, "c": 11.841}, "sites": [["Li", "8c", 0, 0, 0], ["B", "4b", 0, 0.25, 0.375], ["F", "4a", 0, 0.75, 0.125], ["F", "16h", 0, 0.0275, 0.3079]], "relaxed_in": "r²SCAN", "starting_structure": "a calculated one from the Materials Project"}, "ground_state": {"method": "r²SCAN", "program": "our DFT code", "energy_above_hull_meV_per_atom": 29, "magnetic_order": "none"}, "run_times": {"this_property": ["Our DFT code, r²SCAN single point with Bader charges (16 atoms, 245 k-points): 12 s on 4 vCPUs (AMD EPYC)."]}}